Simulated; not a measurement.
{"formula": "GeTe", "space_group": "R-3m", "property": "orbital make-up of the electronic states", "method": {"name": "r²SCAN+rVV10, with Löwdin's projections of the states", "program": "our DFT code", "known_error": "In our tests on 61 crystals, our DFT code and VASP agreed within 0.05 eV on a centre and 1 point on a share nine times in ten, but another choice of orbitals often changes a share by 10 to 60% of itself, and typically moves a centre by 0.1 eV, or by 0.3 for an early metal's d and 0.7 for a metal's p."}, "notes": ["Our DFT code projects the states on free atoms' orbitals, made orthogonal by Löwdin's method, and our own script averages over energy, so counts and shares are approximate.", "A shell's centre is the mean energy of the middle 80% of its filled states, over all its element's atoms, and its marks are the means around their 10% and 90% points. Its count includes its share of the bonds, so a formally empty shell has one too.", "Energies are from the Fermi level, and states are counted down to −17 eV. A shell may have gaps between its marks, so its centre is a mean and needn't be a level. Weight in a distant band can pull a mark far out, and the centre too.", "Densities of states are of both spins, and are converged to about 5%, except beside narrow peaks and in dips. Those at the Fermi level are averaged over about 0.1 eV, so beside a steep edge they take in its tail.", "The rest of the states lies in shells that aren't named, such as most elements' outer s, or in no orbital, as between the atoms.", "These states are calculated without spin–orbit coupling, which would split Te 5p."], "structure": {"cell": {"a": 4.002, "c": 24.623}, "sites": [["Ge", "6c", 0, 0, 0.204], ["Te", "6c", 0, 0, 0.4024]], "relaxed_in": "r²SCAN+rVV10", "starting_structure": "a calculated one from the Alexandria database"}, "values": {"filled_shells": {"Ge 4s": {"electrons_per_atom": 1.7, "centre_eV": -8.55, "lower_mark_eV": -12.9, "upper_mark_eV": -2.5}, "Ge 4p": {"electrons_per_atom": 2.4, "centre_eV": null, "lower_mark_eV": null, "upper_mark_eV": -2.1}, "Te 5s": {"electrons_per_atom": 1.8, "centre_eV": -11.99, "lower_mark_eV": -13.6, "upper_mark_eV": -7.2}, "Te 5p": {"electrons_per_atom": 4.1, "centre_eV": -3.58, "lower_mark_eV": -7.3, "upper_mark_eV": -1.7}}, "states_at_the_fermi_level_per_eV_per_atom": 0.055, "mean_states_per_eV_per_atom_in_ranges_from_the_fermi_level": {"−1.5 to 0 eV": 0.13, "−0.3 to 0 eV": 0.029, "0 to 0.3 eV": 0.1, "0 to 1.5 eV": 0.7}, "shares_at_the_fermi_level_percent": {"Te 5p": 37, "Ge 4p": 36, "Ge 4s": 17, "Te 5s": 4, "the rest": 6}, "states_at_the_fermi_level_per_eV_per_atom_of_its_element": {"Ge 4s": 0.019, "Ge 4p": 0.039, "Te 5s": 0.004, "Te 5p": 0.041}}, "ground_state": {"method": "r²SCAN+rVV10", "program": "our DFT code", "energy_above_hull_meV_per_atom": 0, "magnetic_order": "none"}, "notes_on_the_results": {"notes": ["Part of Ge 4p lies far down, among the s bands, which pull its lower mark down to −11.5 eV, and can pull its centre too, which comes out at −4.77 eV, so neither is given as a value.", "Within 1.5 eV of the Fermi level the density of states, per eV and atom and averaged over about 0.1 eV, is highest (1.24) at +1.20 eV. Within 1.5 eV of the Fermi level it is lowest (0.027) at −0.15 eV."]}, "run_times": {"this_property": ["Our DFT code, r²SCAN+rVV10 single point with density of states (4 atoms, 10×10×10 k-mesh, 19×19×19 k-mesh for the density of states): 13 s on 16 vCPUs (AMD EPYC)."]}}